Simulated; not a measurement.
{"what": "The least recoil energy that knocks HfF off a surface, as in sputtering and in the ion step of plasma atomic layer etching", "surface": "bare monoclinic HfO₂(-111), then modified (O replaced by 2 F: 2 in the cell, or 1.5 per nm²)", "kick": "It's given to the group HfF, led by its Hf, with ligands that it shared with its neighbours, along the outward normal. All its atoms get the same velocity, whereas a real collision usually hits one. Of a recoil of the Hf alone, only 90% would be the motion of the group as a whole, so its threshold could be quite different.", "series": "Other records change the material, its ending, the modifier, its coverage, the kicked atoms or the angle.", "method": "Born–Oppenheimer molecular dynamics in plane-wave PAW DFT, with r²SCAN in VASP, a cutoff of 400 eV and no dipole correction. It has Γ alone, Gaussian smearing of 0.08 eV, whose free energy it follows, and the PAW files F, Hf_pv and O.", "search": "The kicked atoms are given one common velocity, and the rest start still, at 0 K. Velocity Verlet moves them on VASP's forces, with no thermostat and a time step that keeps each move under about 0.1 Å. As bonds stretch, the electrons are solved again from spin-polarised starts, and a lower state is taken. A trial near the threshold then goes back to about where that state became the lower. The energy that it still gains is added to the outward motion of the kicked atoms and their ligands. A trial ends once the leading atom has turned back, or has come clear, with whatever it carries, by 2.5 Å more than the covalent radii's sum and at least 4 Å, or by 0.8 Å less once it's over the whole slab and pulled by under 0.2 eV/Å. One that does neither in 1.6 ps or 700 steps, or that nears the slab's next image, counts as not leaving. One that is clear counts as leaving if it has energy to spare. That is its kinetic energy along the normal, less the binding that remains and the numerical drift of the total energy, of which a hot molecule, or one with atoms that weren't kicked, is charged only its rise's share. The binding comes from the slab and the fragment calculated apart, each neutral and as it stands. Kicks are tried until one that takes it off and one that doesn't lie within 6%. That assumes that a stronger kick never does less, which can fail where the atom runs into others or can take them with it. Where that seemed likely, a weaker kick was tried too.", "limits": "This is one site and one direction, and counts only the first flight. What leaves is taken to be neutral, and the electrons stay in their lowest state that was found. Their total spin is free to change, which a real flight may be too quick for, and would then cost more. There are no vibrations, which would spread the threshold, and no spin–orbit coupling, which would lower it for a heavy open-shell atom. It isn't the ion energy at which sputtering begins, since an ion passes on only part of its energy, and that has to be turned outwards.", "check_against_measurements": "Three thresholds in r²SCAN were checked against electron-beam damage. A threshold's largest part is the energy to free an atom, which was checked by 24 elements' cohesive energies, without zero-point or spin–orbit terms. In r²SCAN those are a mean of 0.36 eV (6%) off, and the differences between elements 0.51 eV (25%), of which 94% have the right sign. The three thresholds meet the marks that were set beforehand, and those differences miss theirs, of 20%. Neither check has a surface of this sort, so it's unchecked.", "slab": "Hf₃₆F₄O₇₀, over 131 Å². The slab was cut from the bulk crystal, with 3 trilayers, of which the lowest is held. Its back is bare and relaxed. The modified layer is the lowest, in r²SCAN+rVV10 in our DFT code, of those that learned potentials proposed after 5,470 trial structures. A plasma leaves a layer that is less ordered, and often thicker. Its lattice is r²SCAN+rVV10's, from our DFT code. Its free atoms were relaxed in r²SCAN in VASP, to a largest force of 0.03 eV/Å.", "threshold_in_r²SCAN": {"eV": 18.2, "between_eV": [17.76, 18.74], "found": "as the middle of those two kicks, to within 2.7%", "the_Hf_leaves_just_above_it_as": "HfF₂O"}, "the_kicked_atoms": {"about": "In r²SCAN, before the kick. Bonds are judged by distance, up to 1.25 times the covalent radii's sum, but none is counted between a compound's cations, and only one for an H on a non-metal. Bader's charges scatter by about 0.1 e between like atoms.", "kicked_mass_Da": 197.5, "depth_of_the_Hf_under_the_highest_atom_Å": 1.93, "bonds_to_the_rest_Å": {"Hf–O": [2.02, 2.06, 2.14, 2.21, 2.21, 2.23], "F–Hf": [2.15]}, "bonds_within_the_group_Å": {"Hf–F": [2.1]}, "in_the_way": "Going straight, a kicked Hf would pass 1.78 Å from O 101. They're 2.06 Å apart at rest, and their covalent radii sum to 2.41. So it probably has to squeeze past, and the threshold may not be a measure of its bonds alone.", "Bader_charges_e": {"the_kicked_Hf": 2.66, "the_whole_group": 1.91, "mean_of_the_atoms_that_hold_it": {"Hf": 2.67, "O": -1.3}}, "the_slab's_gap_on_these_k_points_eV": 4.58}, "frozen_removal_energy": {"about": "The energy to take the kicked atoms far away with every atom frozen, theirs and the slab's, as single points on the r²SCAN structure. The slab and the free atoms are each neutral, and each the lowest that a few starting spins led to. The other methods start from r²SCAN's electronic states, and only rVV10 has long-range dispersion. Nothing relaxes, so it's more than a desorption energy.", "eV": {"r²SCAN": 21.46, "r²SCAN+rVV10": 21.89, "PBEsol": 21.18, "RPBE": 18.64, "HSE06": 21.36}, "the_methods": "agree that it costs energy", "spread_eV": 3.25, "spread_%_of_r²SCAN's": 15.2, "moments_in_r²SCAN_μB": {"free HfF": 1, "the slab that is left": 3.0}}, "trials_in_r²SCAN": [{"kick_eV": 15.96, "outcome": "the Hf turned back", "after_fs": 292, "steps_calculated": 108, "highest_rise_of_the_group's_centre_Å": 4.23, "drift_of_the_total_energy_%_of_the_kick": 4.4}, {"kick_eV": 17.76, "outcome": "the Hf turned back", "after_fs": 379, "steps_calculated": 143, "highest_rise_of_the_group's_centre_Å": 5.03, "drift_of_the_total_energy_%_of_the_kick": 5.0}, {"kick_eV": 18.74, "outcome": "HfF₂O leaves", "after_fs": 325, "steps_calculated": 129, "highest_rise_of_the_group's_centre_Å": 5.56, "binding_that_remains_eV": 0.05, "spare_eV": 0.05, "drift_of_the_total_energy_%_of_the_kick": 4.5}, {"kick_eV": 19.77, "outcome": "HfF₂O leaves", "after_fs": 280, "steps_calculated": 117, "highest_rise_of_the_group's_centre_Å": 5.62, "binding_that_remains_eV": 0.16, "spare_eV": 0.43, "drift_of_the_total_energy_%_of_the_kick": 3.4}, {"kick_eV": 22.0, "outcome": "HfF₂O leaves", "after_fs": 232, "steps_calculated": 102, "highest_rise_of_the_group's_centre_Å": 5.72, "binding_that_remains_eV": 0.2, "spare_eV": 1.44, "drift_of_the_total_energy_%_of_the_kick": 3.2}, {"kick_eV": 24.09, "outcome": "HfF₂O₂ comes clear, but would fall back", "after_fs": 264, "steps_calculated": 128, "highest_rise_of_the_group's_centre_Å": 6.61, "kinetic_energy_along_the_normal_eV": 2.65, "binding_that_remains_eV": 3.28, "spare_eV": -0.98, "gained_by_changes_of_spin_state_eV": 0.01, "drift_of_the_total_energy_%_of_the_kick": 2.5}, {"kick_eV": 25.41, "outcome": "HfF₂O₂ leaves", "after_fs": 231, "steps_calculated": 117, "highest_rise_of_the_group's_centre_Å": 6.53, "kinetic_energy_along_the_normal_eV": 4.44, "binding_that_remains_eV": 2.99, "spare_eV": 1.05, "gained_by_changes_of_spin_state_eV": 0.04, "drift_of_the_total_energy_%_of_the_kick": 2.5}, {"kick_eV": 30.34, "outcome": "HfF₂O₂ leaves", "after_fs": 182, "steps_calculated": 105, "highest_rise_of_the_group's_centre_Å": 6.46, "kinetic_energy_along_the_normal_eV": 9.54, "binding_that_remains_eV": 2.53, "spare_eV": 6.69, "gained_by_changes_of_spin_state_eV": 0.02, "drift_of_the_total_energy_%_of_the_kick": 1.5}], "the_slowest_flight_that_left": {"about": "In r²SCAN, after the kick of 18.74 eV. The rise, the kinetic energy and the pull are along the normal, for the centre of mass of the kicked atoms with any ligands that hung on them, less any that have broken away. Their moment is that within the PAW spheres, which hold only part of it.", "columns": ["fs", "rise_Å", "kinetic_energy_eV", "the_cell's_potential_energy_eV", "pull_back_eV_per_Å", "moment_μB"], "rows": [[13.7, 0.57, 16.6, 1.88, 5.65, 0.0], [24.97, 1.01, 14.16, 3.39, 5.32, 0.0], [39.58, 1.53, 11.52, 5.02, 4.97, 0.0], [55.3, 2.02, 9.14, 6.97, 4.39, 0.0], [73.16, 2.53, 7.22, 7.83, 3.33, 0.0], [92.37, 3.01, 5.82, 8.14, 2.58, 0.0], [116.7, 3.53, 3.42, 10.65, 6.45, 0.0], [150.26, 4.04, 2.19, 12.11, -2.07, 0.0], [184.96, 4.5, 1.03, 14.25, 3.14, 0.0], [242.8, 5.01, 0.44, 13.47, 1.87, 0.0], [315.95, 5.5, 0.41, 13.5, -1.51, 0.0]], "hardest_pull_eV_per_Å": 6.54, "at_a_rise_of_Å": 3.5, "as_HfF₂O_comes_clear": {"angle_from_the_normal_deg": 42, "kinetic_energy_of_its_sideways_motion_eV": 0.42, "kinetic_energy_of_its_rotation_and_vibration_eV": 0.5, "kinetic_energy_of_the_slab_eV": 3.38, "largest_move_of_an_atom_of_the_slab_Å": 1.8}}, "tests_of_the_method": {"The frozen removal energy in r²SCAN on a shifted 2×2 mesh": {"eV": 21.46, "difference_eV": 0.0, "difference_%": 0.0}}, "structure": {"about": "In Å, with atoms counted from 0.", "cell": [[11.87, 0.0, 0.0], [-4.945, 11.033, 0.0], [0.0, 0.0, 23.1]], "symbols": ["O", "O", "O", "O", "O", "O", "O", "O", "O", "Hf", "Hf", "Hf", "O", "O", "O", "Hf", "Hf", "Hf", "Hf", "Hf", "Hf", "O", "O", "O", "Hf", "Hf", "Hf", "O", "O", "O", "O", "O", "O", "O", "O", "O", "O", "O", "O", "O", "O", "O", "O", "O", "O", "Hf", "Hf", "Hf", "O", "O", "O", "Hf", "Hf", "Hf", "Hf", "Hf", "Hf", "O", "O", "O", "Hf", "Hf", "Hf", "O", "O", "O", "O", "O", "O", "O", "O", "O", "O", "O", "O", "O", "O", "O", "O", "O", "O", "Hf", "Hf", "Hf", "O", "O", "O", "Hf", "Hf", "Hf", "Hf", "Hf", "Hf", "O", "O", "Hf", "Hf", "Hf", "O", "O", "O", "O", "O", "O", "O", "O", "F", "F", "F", "F"], "positions": [[-3.286, 10.529, 2.0], [2.319, 6.852, 2.0], [7.924, 3.174, 2.0], [4.985, 4.093, 2.448], [10.59, 0.416, 2.448], [-0.62, 7.771, 2.448], [4.385, 0.5, 2.553], [5.045, 7.855, 2.553], [-1.22, 4.177, 2.553], [-1.768, 9.662, 2.904], [3.837, 5.984, 2.904], [9.442, 2.306, 2.904], [2.559, 4.306, 2.949], [8.164, 0.628, 2.949], [-3.046, 7.983, 2.949], [3.79, 2.556, 3.16], [4.451, 9.911, 3.16], [-1.815, 6.234, 3.16], [0.645, 3.773, 3.445], [6.25, 0.095, 3.445], [6.91, 7.45, 3.445], [1.771, 1.988, 3.136], [2.431, 9.343, 3.136], [8.036, 5.665, 3.136], [0.579, 0.316, 3.425], [1.239, 7.671, 3.425], [6.844, 3.994, 3.425], [5.826, 2.098, 3.943], [6.486, 9.454, 3.943], [0.221, 5.776, 3.943], [0.09, 9.564, 4.154], [5.695, 5.886, 4.154], [-0.571, 2.208, 4.154], [-2.697, 10.416, 4.492], [2.908, 6.738, 4.492], [8.513, 3.06, 4.492], [3.741, 2.906, 5.113], [4.395, 10.273, 5.12], [-1.867, 6.588, 5.129], [1.033, 3.857, 5.49], [6.64, 0.171, 5.494], [7.305, 7.537, 5.493], [0.226, 0.276, 5.724], [0.903, 7.642, 5.726], [6.49, 3.955, 5.727], [5.503, 2.02, 6.029], [6.155, 9.388, 6.027], [-0.131, 5.713, 6.014], [4.216, 0.424, 6.17], [4.875, 7.787, 6.138], [-1.392, 4.114, 6.175], [0.359, 9.617, 6.277], [5.993, 5.934, 6.271], [-0.3, 2.261, 6.275], [-2.681, 10.861, 6.461], [2.952, 7.218, 6.462], [8.52, 3.541, 6.49], [-1.557, 9.031, 6.561], [4.053, 5.358, 6.594], [9.66, 1.68, 6.575], [2.777, 3.774, 6.699], [8.37, 0.126, 6.741], [-2.852, 7.458, 6.77], [1.766, 1.827, 7.035], [2.427, 9.199, 7.062], [8.041, 5.527, 7.044], [1.627, 5.62, 7.249], [7.233, 1.936, 7.252], [-3.97, 9.289, 7.264], [4.453, 2.825, 7.587], [5.112, 10.189, 7.596], [-1.071, 6.578, 7.618], [0.445, 10.128, 8.306], [6.062, 6.541, 8.243], [-0.2, 2.822, 8.278], [-2.296, 10.947, 8.558], [3.25, 7.283, 8.574], [8.899, 3.564, 8.575], [2.435, 3.692, 8.789], [8.037, 0.047, 8.855], [-3.16, 7.4, 8.862], [1.501, 1.725, 9.16], [2.19, 9.095, 9.186], [7.689, 5.474, 9.325], [0.201, 0.188, 9.223], [0.963, 7.495, 9.62], [6.413, 3.863, 9.205], [2.024, 5.682, 9.293], [7.622, 2.073, 9.453], [-3.548, 9.418, 9.454], [4.494, 3.265, 9.524], [5.176, 10.615, 9.533], [-1.069, 6.904, 9.568], [5.706, 1.501, 9.891], [6.407, 8.901, 9.915], [-0.633, 10.859, 9.82], [5.124, 7.198, 9.84], [-1.298, 3.493, 9.793], [-1.456, 8.897, 10.013], [3.893, 5.304, 10.145], [9.734, 1.553, 10.042], [3.281, 1.708, 10.2], [3.934, 9.044, 10.262], [-2.285, 5.368, 10.22], [0.156, 5.119, 9.88], [6.584, 6.252, 10.737], [-3.826, 3.122, 11.095], [0.389, 2.552, 10.741], [1.059, 9.978, 10.767], [-3.036, 10.493, 11.078]], "held_atoms": [0, 1, 2, 3, 4, 5, 6, 7, 8, 9, 10, 11, 12, 13, 14, 15, 16, 17, 18, 19, 20, 21, 22, 23, 24, 25, 26, 27, 28, 29, 30, 31, 32, 33, 34, 35], "kicked_atoms": [81, 107], "direction_of_the_kick": [0, 0, 1], "moves_of_over_0.2_Å_by_the_end_of_the_trial_at_18.74_eV": {"O 49": [-0.01, 0.01, 0.27], "O 63": [0.04, -0.01, -0.27], "O 70": [0.28, 0.12, 0.05], "O 71": [-0.1, -0.2, 0.09], "O 72": [-0.25, -0.38, 0.23], "O 73": [-0.24, -0.34, 0.16], "O 74": [0.05, 0.27, -0.15], "O 75": [-0.14, 0.13, 0.38], "O 76": [-0.2, -0.05, 0.12], "Hf 81": [0.66, -1.25, 5.79], "O 84": [0.8, -0.93, 5.28], "O 86": [-0.05, -0.12, 0.46], "Hf 88": [-0.27, -0.11, 0.0], "Hf 90": [-0.28, -0.28, 0.04], "O 93": [-0.08, -0.47, -0.81], "O 94": [0.47, 1.04, 0.38], "Hf 95": [-0.23, -0.07, 0.34], "Hf 96": [-0.28, -0.36, 0.18], "O 98": [-0.29, 0.16, 0.42], "O 99": [-0.17, -0.1, 0.23], "O 100": [0.81, -0.01, 0.02], "O 101": [0.18, -0.03, 0.82], "O 102": [0.19, -0.15, -0.05], "O 104": [-0.14, 0.03, 0.19], "O 105": [0.01, 0.26, 0.05], "F 106": [-0.04, -1.79, 0.06], "F 107": [1.55, -0.47, 3.39], "F 108": [-0.22, -0.01, 0.1], "F 109": [1.58, 0.79, 5.5]}}, "run_times": ["r²SCAN relaxation in VASP (110 atoms): 713 s on 32 vCPUs (Intel Xeon).", "single point in VASP (r²SCAN), 10 runs (105 to 110 atoms): 172 to 1,751 s each on 32 vCPUs (AMD EPYC, Intel Xeon).", "single points of a free atom or molecule in VASP, in several spin states (r²SCAN), 7 runs (2 to 5 atoms): 114 to 490 s each on 16 vCPUs (AMD EPYC, Intel Xeon).", "a leg of a r²SCAN trajectory in VASP, 25 runs (110 atoms): 208 to 6,064 s each on 32 vCPUs (AMD EPYC, Intel Xeon).", "single points in VASP (r²SCAN, r²SCAN+rVV10, PBEsol, RPBE), 2 runs (108 to 110 atoms): 210 to 1,596 s each on 32 vCPUs (AMD EPYC).", "single points of a free atom or molecule in VASP, in several spin states (r²SCAN, r²SCAN+rVV10, PBEsol, RPBE) (2 atoms): 175 s on 16 vCPUs (AMD EPYC).", "r²SCAN single point in VASP, with Bader's charges by critic2 (110 atoms): 143 s on 32 vCPUs (AMD EPYC).", "single points in VASP (r²SCAN, HSE06), 2 runs (108 to 110 atoms): 895 to 5,377 s each on 32 vCPUs (AMD EPYC, Intel Xeon).", "single points of a free atom or molecule in VASP, in several spin states (r²SCAN, HSE06) (2 atoms): 211 s on 16 vCPUs (AMD EPYC)."]}